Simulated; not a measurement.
{"formula": "ZnTiO3", "space_group": "R-3", "property": "point defect", "of": {"defect": "Ce on Zn's site"}, "method": {"name": "r²SCAN supercell at one k-point, searched from several starting structures in PBEsol, corrected for its size, and set against HSE06's band edges, with the energies of the states that are stable or nearly so from a larger supercell of 190 atoms", "program": "VASP 6.6.1, with our DFT code for the band edges and the permittivity, and pydefect 0.10.1 for the correction", "known_error": "Levels of a 4f shell weren't checked against measurement, but in r²SCAN Eu's lay 1.1 and 2.9 eV nearer the valence band, in two crystals, than an empirical model of spectra puts them; formation energies were 0.5 eV off for Schottky and Frenkel pairs, nearly all in halides, and a like calculation of neutral oxygen vacancies was 0.8 eV off; those tests had no larger supercell."}, "notes": ["Charges from +2 to −2 were calculated, in a supercell of 80 atoms whose images lie 10.1 Å apart. There, at one mean-value k-point, away from Γ, VASP relaxed 23 defect structures with PBEsol, and then, with r²SCAN, the best at each charge that the defect held. A relaxation stops, often at its first step in the second functional, once it is predicted to gain under 4 meV more in the first or 8 meV in the second, and that gain is counted. One that runs out of steps may have up to 50 meV left. The size correction (after Kumagai and Oba) uses a static permittivity of 20 to 26 by axis.", "The remaining notes are on the crystal's structure and ground state.", "In a wide-gap oxide of Ti, V, Nb, Ta, Mo or W, the gap in r²SCAN is typically 0 to 15% below the measured edge of absorption, by our tests."], "caution": "Some of these results are doubtful; see the notes after them.", "values": {"host_band_gap_eV": 4.77, "stable_charges": [2, 1, 0], "transition_levels": [{"charges": "+2/+1", "above_valence_band_eV": 2.93, "below_conduction_band_eV": 1.84}, {"charges": "+1/0", "above_valence_band_eV": 4.56, "below_conduction_band_eV": 0.21}], "formation_energy_with_fermi_level_at_valence_band_top_eV": {"+2": -5.03, "+1": -2.09, "0": 2.47}, "formation_energy_with_fermi_level_in_mid_gap_eV": -0.26, "growth_for_these_energies": {"favours_the_defect": "most", "chemical_potentials_from_elements_at_0_K_eV": {"Ce": -4.84, "Zn": 0.0}, "in_equilibrium_with": ["the phases into which the crystal would decompose, in its place", "elemental Zn", "solid ZnO from the Materials Project", "solid Zn₂Ti₃O₈ from the Materials Project", "solid Ce₂Ti₄O₁₁ (structure by analogy)"]}, "unpaired_electrons": {"+2": 0, "+1": 1, "0": null}, "capture_of_a_carrier": {"charge_before": 1, "captures": "hole", "zero_phonon_line_eV": 2.93, "relaxation_energy_eV": 0.67, "mean_phonon_energy_meV": 74, "huang_rhys_factor": 9.0, "classical_barrier_to_nonradiative_capture_eV": 1.91, "emission_peak_if_radiative_eV": 2.26, "emission_width_at_300_K_eV": 0.56}}, "structure": {"cell": {"a": 5.071, "c": 13.874}, "sites": [["Zn", "6c", 0, 0, 0.1395], ["Ti", "6c", 0, 0, 0.3542], ["O", "18f", 0.0163, 0.3702, 0.9209]], "relaxed_in": "r²SCAN", "starting_structure": "a calculated one from the Materials Project"}, "ground_state": {"method": "r²SCAN", "program": "our DFT code", "energy_above_hull_meV_per_atom": 9, "magnetic_order": "none"}, "notes_on_the_results": {"notes": ["Aligned by the mean electrostatic potential, HSE06's valence-band top lies 0.78 eV below r²SCAN's, and its conduction-band bottom 0.54 eV above r²SCAN's, whose gap is 3.45 eV with the supercell's settings. Unless it is said below, a deep level stays put while those edges move, so its depth changes by that edge's shift.", "With r²SCAN, VASP also relaxed the states that are stable or nearly so in a larger supercell, of 190 atoms whose images lie 13.6 Å apart, and corrected them likewise. That changed their energies by 0.00 eV at +2, −0.06 eV at +1 and −0.01 eV at 0. The results include those changes, while the structures, the relaxation that follows a capture and any other state's energy are the first cell's. Counting from the valence-band top, the first cell alone gave (+2/+1) at 2.99 eV; (+1/0) at 4.52 eV.", "At a charge of +2, it has 6 O at 2.16 to 2.30 Å, where Zn had 6 O at 2.02 to 2.23 Å. At a charge of +1, with one unpaired electron and 83% of the atoms' spin on one Ce, it has 6 O at 2.21 to 2.43 Å, where Zn had 6 O at 2.02 to 2.23 Å. At a charge of 0, it has 6 O at 2.19 to 2.40 Å, where Zn had 6 O at 2.02 to 2.23 Å.", "These energies put the crystal 9 meV per atom above its competing phases of other formulas, which is within the functional's error, so it is taken as level with them, which narrows the chemical potentials' range or fixes them.", "At a charge of +1 the defect can capture a hole from the valence-band top, which frees 2.93 eV. The atoms then move, by 2.0 amu^½ Å in mass-weighted distance, and give 0.67 eV to phonons, so the emission peaks at 2.26 eV. Of that relaxation, 0.29 eV is the correction for the cell's size, mostly for the ions' polarisation beyond it. The motion and its forces are only those within the cell. By the forces that set off that motion, the phonons' mean energy is 74 meV, and so the Huang–Rhys factor is 9.0. That makes the band 0.53 eV wide at half its height in the cold, and 0.56 eV at 300 K. The two states' parabolas cross 1.9 eV up, which is the classical barrier to capture without light. Any error in HSE06's gap passes into these energies. Stiff modes rule the phonons' mean energy, so the Huang–Rhys factor is a lower bound. This isn't the light of a transition within Ce's own d or f shells, which wasn't calculated. The hole is taken from its band's edge, though by this method it first traps itself in this crystal, by perhaps 0.26 eV, which would lower the zero-phonon line by as much. In our tests in GaN, this method's emission peaks were 0.15 to 0.9 eV too low.", "Where Ce has a partly filled d or f shell, its levels are less sure, since r²SCAN misplaces such a shell. The spin isn't settled, since in the first supercell, with two unpaired electrons the charge of 0 lies only about 0.03 eV higher than with none. Spin–orbit coupling is left out, though it is strong in the f shell of Ce.", "These further numbers aren't settled. A state at a charge of −1 isn't counted, since some of the charge is in a band. If it is counted, then by r²SCAN's own states, at +2, +1, 0 and −1, (0/−1) lies 0.02 eV below the conduction-band bottom. A carrier in a wide orbital is counted from its band edge there, and moves with it from r²SCAN to HSE06. The energy of so spread an electron depends on the cell. At its one k-point, the perfect crystal's lowest empty level lies 0.00 eV above the conduction-band bottom.", "O₂ is taken as no richer than at 1000 K and 1 bar, and all else is at 0 K. With the Fermi level less than 2.51 eV above the valence-band top its energy is below zero, so it would form until it had pushed the Fermi level back.", "The level (+1/0) lies inside r²SCAN's own conduction band, and would leave the gap if it moved with that edge to HSE06's. Each charge's spin was chosen at a k-point that splits degenerate levels, and in PBEsol unless another came close there, so a higher one may be the true one. Only the nearest neighbours are listed, so longer bonds may be left out. In such a compound of Ti, HSE06's gap may be too wide as well as too narrow, and the levels' depths err with it. The edges' error also passes into the formation energies of charged states, and of those with a shallow or localised carrier.", "The remaining notes are on the crystal's structure and ground state.", "Only estimates put some other structures of this formula higher, so one may still be lower. They rest partly on a stored DFT result in our DFT code's r²SCAN, and partly on structures that a learned potential relaxed, and DFT didn't."]}, "run_times": {"this_property": ["Our DFT code, r²SCAN single point (10 atoms, 98 k-points): 4 s on 4 vCPUs (AMD EPYC 9R14).", "Our DFT code, HSE06 single point with band energies (10 atoms, 4×4×4 k-mesh, bands at 4 k-points): 33 s on 16 vCPUs (AMD EPYC).", "Our DFT code, r²SCAN single point with band energies (10 atoms, 6×6×6 k-mesh, bands at 4 k-points): 7 s on 4 vCPUs (AMD EPYC).", "Our DFT code, r²SCAN DFPT Γ-point phonons, permittivity and Born charges with their ground state (10 atoms, 98 k-points, further k-points of its own for the field's response): 13 s on 16 vCPUs (AMD EPYC).", "pydefect, finite-size charge corrections, 22 runs: 2 to 3 s each on 4 vCPUs, summing to 46 s.", "Its runs, timed or not, include those on the perfect crystal, and any on an element, but not those behind its hull of competing phases."]}}